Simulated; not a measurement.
{"material": "Hf0.5Zr0.5O2 with Ce on 6.25% of the cation sites, as a (111) film at -2% biaxial strain", "series": ["Hf0.5Zr0.5O2 with 2 X on cation sites, in a cell of 32 formula units, as a (111) film at -2% strain: the element X changes", "Hf0.5Zr0.5O2 with 2 Ce on cation sites, in a cell of 32 formula units, as a (111) film: the strain changes", "Fluorite oxides with 2 Ce on cation sites, in a cell of 32 formula units, as a (111) film at -2% strain: the host changes", "Hf0.5Zr0.5O2 with n Ce on cation sites, in a cell of 32 formula units, as a (111) film at -2% strain: the number n changes"], "method": "Plane-wave PAW DFT in our DFT code, with static nuclei, in a neutral periodic cell of 32 formula units, Hf15Zr15Ce2O64. Structures were searched with the learned potential PET-MAD, which also proposed the steps, and relaxed on r²SCAN+rVV10's forces at the k-point (¼, ¼, ¼). Values in r²SCAN, PBEsol and LDA are each relaxed again in that functional, on its own lattice, and HSE06's are single points on the r²SCAN+rVV10 structures. Energies, gaps and charges are taken on four k-points that include Γ, after a search for lower electronic states, which also tries spin in the main method, and in the others if the gap is narrow. A gap is between the last filled and the first empty level there, a defect's included. The smooth cutoff is centred at 570 eV, or 510 eV in HSE06. The film is a bulk cell with no surfaces, whose plane is held at this strain from the same composition's stress-free polar phase (positive is tensile). It can stretch and shear out of that plane. The polar phase's long axis is a, its polar and spacer layers alternate along b, and its polar axis is c. Space groups are those of the pure oxides. The starting state was tested for a plateau by relaxing its atoms further, towards 0.001 eV/Å, and then its cell if they moved, and any fall of over 0.5 meV per formula unit was kept. The reversed states and any minimum on a route weren't tested so. The cations are in one fixed quasi-random arrangement. Coordinations are Hoppe's effective ones, with their weighted bond lengths. The dopants' and vacancies' sites aren't searched again in the reversed state, so it can differ in energy. Uniform reversal is a climbing elastic band on which the rows of anions along c are held in step, as is the ions' net shift along a and b. The atoms are otherwise free. A barrier is its top over the starting state. That top wasn't tested for a second unstable direction, so a lower way may lie beside it. The polarisation is half the charge that a reversal moves along c, by Berry phases. Those phases, and the images' and the reversed state's energies, are at (¼, ¼, ¼). The steepest slope is the field along c at which the band's own path would run downhill throughout. Nothing is relaxed in a field, so it only estimates the intrinsic coercive field. Real films switch by nuclei and moving walls, at lower fields. The free path holds no atoms, and its barrier depends on the cell's size. It was searched with PET-MAD, on which its way between the saddles rests. The other methods have only the saddle that is highest in the main one.", "known_errors": ["The checks against measurements give mean differences, for r²SCAN+rVV10 unless another method is named. Our marks were set beforehand. A value's is in brackets, and changes between compositions or stresses have to be within 50% of their size, with 80% going the right way.", "The polarisation by the tetragonal route, against spontaneous ones inferred from Y-doped HfO2 films: 12% off on 3 values (mark 20%). This met our marks.", "That polarisation, against √3 times the remanent one of (111) HfO2 films with Ce, Y or Zr: 2.1 times as large on 5 values (mark 20%); the changes are 46% off; 2 of 2 go the right way. This missed our marks. A remanent value counts only the part of a film that is polar and switches.", "The steepest slope of a uniform reversal's energy against its polarisation, on the route where it's least, against the coercive fields along c of (111) HfO2 films with Ce, Y or Zr: 7.7 times as large on 5 values (mark 50%). This missed our marks. Films switch by nuclei and moving walls.", "Barriers have no measured values. Other dopants weren't checked, nor the effects of vacancies or strain.", "VASP's r²SCAN+rVV10 differs by 4% on 22 barriers (of 74 meV per formula unit on average).", "In undoped crystals, on 24 barriers (of 106 meV per formula unit on average), the differences from the RPA are 5% for r²SCAN+rVV10, 7% for r²SCAN, 5% for PBEsol, 9% for LDA and 12% for HSE06.", "The free path is searched twice, the second time harder, and the lower sound one is kept. ", "Our DFT code warns that the Berry phases' mesh is coarse, but 2×2×4 k-points changed 15 polarisations by 0.3% at most.", "Another quasi-random arrangement of the dopants changed 48 uniform barriers by 11% on average, and 37 meV per formula unit at most."], "doubts": ["Some of these results are doubtful; see the notes after them."], "starting_state": {"r²SCAN+rVV10": {"a_b_c_A": [5.217, 5.038, 5.066], "angles_deg": [88.3, 88.6, 88.6], "volume_per_cation_site_A3": 33.25, "by_element": {"Ce": {"coordination": 6.7, "bond_A": 2.251, "bader_charge_e": 2.41}, "Hf": {"coordination": 6.8, "bond_A": 2.121, "bader_charge_e": 2.73}, "Zr": {"coordination": 6.8, "bond_A": 2.134, "bader_charge_e": 2.69}, "O": {"coordination": 3.4, "bond_A": 2.131, "bader_charge_e": -1.34}}, "mean_anion_shifts_from_fluorite_A": {"tetragonal_along_a": 0.344, "polar_along_c": 0.288, "antipolar_along_c": 0.284}, "mean_stress_in_the_plane_GPa": -8.1}, "gap_eV": {"r²SCAN+rVV10": 2.46, "HSE06": 4.09}}, "uniform_reversal": {"by the tetragonal structure": {"motion": "The threefold oxygens go back through their fluorite sites, and the same layers end polar.", "barrier_meV_per_formula_unit": {"r²SCAN+rVV10": 51.1, "r²SCAN": 47.7, "PBEsol": 46.2, "LDA": 45.3, "HSE06": 43.1}, "polarisation_uC_per_cm2": {"r²SCAN+rVV10": 55.6, "r²SCAN": 53.4, "PBEsol": 55.4, "LDA": 57.5}, "steepest_slope_as_a_field_there_and_back_MV_per_cm": {"r²SCAN+rVV10": [9.3, 10.5], "r²SCAN": [8.3, 9.5], "PBEsol": [8.9, 9.9], "LDA": [8.8, 10.0]}, "reversed_state's_energy_meV_per_formula_unit": {"r²SCAN+rVV10": 9.0, "r²SCAN": 9.3, "PBEsol": 8.9, "LDA": 9.2}, "r²SCAN+rVV10": {"band": "It began as a straight one by the undistorted tetragonal structure, since a band by way of the relaxed tetragonal minimum was higher.", "polarisation_normal_to_the_film_uC_per_cm2": 33.2, "anions'_mean_travel_against_the_cations_A": 0.589, "effective_charge_of_an_anion_over_that_travel_e": -1.96, "images": {"charge_switched_uC_per_cm2": [0.0, 7.2, 14.6, 23.0, 32.9, 44.1, 56.2, 69.1, 80.7, 88.7, 96.5, 103.9, 111.2], "energy_meV_per_formula_unit": [0.0, 6.2, 20.1, 32.8, 35.1, 27.8, 26.8, 41.5, 51.2, 45.6, 30.9, 15.7, 9.0], "largest_force_left_eV_per_A": 0.05}}, "top": {"r²SCAN+rVV10": {"a_b_c_A": [5.239, 5.059, 5.079], "angles_deg": [87.9, 88.2, 88.2], "volume_per_cation_site_A3": 33.59, "by_element": {"Ce": {"coordination": 7.0, "bond_A": 2.26, "bader_charge_e": 2.41}, "Hf": {"coordination": 6.3, "bond_A": 2.113, "bader_charge_e": 2.73}, "Zr": {"coordination": 6.4, "bond_A": 2.129, "bader_charge_e": 2.69}, "O": {"coordination": 3.2, "bond_A": 2.127, "bader_charge_e": -1.35}}, "mean_anion_shifts_from_fluorite_A": {"tetragonal_along_a": 0.299, "polar_along_c": -0.132, "antipolar_along_c": -0.104}, "mean_stress_in_the_plane_GPa": -6.4}, "gap_eV": {"r²SCAN+rVV10": 2.69, "HSE06": 4.29}}}, "with the layers changing roles": {"motion": "The spacer layers turn polar as the polar ones turn into spacers. Halfway is the Pbcn structure, or the tetragonal one where the antipolar shift vanishes.", "barrier_meV_per_formula_unit": {"r²SCAN+rVV10": 36.0, "r²SCAN": 32.6, "PBEsol": 32.3, "LDA": 30.4, "HSE06": 28.4}, "polarisation_uC_per_cm2": {"r²SCAN+rVV10": 54.0, "r²SCAN": 52.0, "PBEsol": 54.1, "LDA": 56.0}, "steepest_slope_as_a_field_there_and_back_MV_per_cm": {"r²SCAN+rVV10": [9.4, 8.7], "r²SCAN": [8.3, 7.7], "PBEsol": [8.8, 8.2], "LDA": [8.9, 8.4]}, "reversed_state's_energy_meV_per_formula_unit": {"r²SCAN+rVV10": -1.1, "r²SCAN": -1.1, "PBEsol": -1.0, "LDA": -1.1}, "antipolar_shift_near_halfway_A": {"r²SCAN+rVV10": 0.02, "r²SCAN": 0.03, "PBEsol": 0.02, "LDA": 0.01}, "r²SCAN+rVV10": {"polarisation_normal_to_the_film_uC_per_cm2": 32.2, "anions'_mean_travel_against_the_cations_A": 0.572, "effective_charge_of_an_anion_over_that_travel_e": -1.96, "images": {"charge_switched_uC_per_cm2": [0.0, 9.9, 19.6, 29.3, 39.0, 48.8, 52.9, 60.4, 68.8, 77.4, 88.5, 98.6, 108.1], "energy_meV_per_formula_unit": [0.0, 11.4, 29.2, 36.2, 31.6, 25.0, 24.7, 25.9, 30.9, 34.0, 26.4, 9.3, -1.1], "largest_force_left_eV_per_A": 0.04}}, "top": {"r²SCAN+rVV10": {"a_b_c_A": [5.241, 5.069, 5.092], "angles_deg": [87.7, 88.0, 88.0], "volume_per_cation_site_A3": 33.75, "by_element": {"Ce": {"coordination": 7.2, "bond_A": 2.276, "bader_charge_e": 2.42}, "Hf": {"coordination": 6.3, "bond_A": 2.113, "bader_charge_e": 2.73}, "Zr": {"coordination": 6.4, "bond_A": 2.131, "bader_charge_e": 2.69}, "O": {"coordination": 3.2, "bond_A": 2.129, "bader_charge_e": -1.35}}, "mean_anion_shifts_from_fluorite_A": {"tetragonal_along_a": 0.301, "polar_along_c": 0.126, "antipolar_along_c": 0.107}, "mean_stress_in_the_plane_GPa": -4.8}, "gap_eV": {"r²SCAN+rVV10": 2.62, "HSE06": 4.18}}}, "across the cation planes": {"motion": "The threefold oxygens go on through a plane of cations, by the Pbcm structure. That moves charge the opposite way to the other two routes.", "barrier_meV_per_formula_unit": {"r²SCAN+rVV10": 129.7, "r²SCAN": 144.2, "PBEsol": 131.7, "LDA": 127.4, "HSE06": 160.1}, "polarisation_uC_per_cm2": {"r²SCAN+rVV10": 66.4, "r²SCAN": 68.0, "PBEsol": 66.9, "LDA": 66.8}, "steepest_slope_as_a_field_there_and_back_MV_per_cm": {"r²SCAN+rVV10": [15.6, 14.9], "r²SCAN": [16.6, 15.9], "PBEsol": [16.5, 16.8], "LDA": [17.4, 15.8]}, "reversed_state's_energy_meV_per_formula_unit": {"r²SCAN+rVV10": 5.8, "r²SCAN": 6.2, "PBEsol": 5.9, "LDA": 6.3}, "r²SCAN+rVV10": {"polarisation_normal_to_the_film_uC_per_cm2": 39.6, "anions'_mean_travel_against_the_cations_A": 0.677, "effective_charge_of_an_anion_over_that_travel_e": -2.04, "images": {"charge_switched_uC_per_cm2": [0.0, 7.5, 17.7, 31.1, 47.1, 65.3, 84.7, 100.6, 114.2, 125.0, 132.8], "energy_meV_per_formula_unit": [0.0, 6.9, 31.0, 73.8, 115.9, 129.8, 118.0, 82.0, 40.5, 13.7, 5.8], "largest_force_left_eV_per_A": 0.07}}, "top": {"r²SCAN+rVV10": {"a_b_c_A": [5.23, 4.991, 5.008], "angles_deg": [89.5, 89.1, 89.0], "volume_per_cation_site_A3": 32.67, "by_element": {"Ce": {"coordination": 6.6, "bond_A": 2.257, "bader_charge_e": 2.4}, "Hf": {"coordination": 6.3, "bond_A": 2.114, "bader_charge_e": 2.71}, "Zr": {"coordination": 6.3, "bond_A": 2.129, "bader_charge_e": 2.67}, "O": {"coordination": 3.1, "bond_A": 2.118, "bader_charge_e": -1.34}}, "mean_anion_shifts_from_fluorite_A": {"tetragonal_along_a": 0.389, "polar_along_c": 0.615, "antipolar_along_c": 0.616}, "mean_stress_in_the_plane_GPa": -5.0}, "gap_eV": {"r²SCAN+rVV10": 2.38, "HSE06": 4.01}}}}, "easiest_uniform_route": {"r²SCAN+rVV10": "with the layers changing roles", "r²SCAN": "with the layers changing roles", "PBEsol": "with the layers changing roles", "LDA": "with the layers changing roles", "HSE06": "with the layers changing roles"}, "lowest_free_path_found": {"search": "PET-MAD relaxed 14 paths, towards 3 reversed states. The one that was kept, by its r²SCAN+rVV10 top, began as the route with the layers changing roles, taken as a moving front. It has 3 high summits in PET-MAD, of which r²SCAN+rVV10 refined 1.", "barrier_meV_per_formula_unit": {"r²SCAN+rVV10": 26.9, "r²SCAN": 22.5, "PBEsol": 23.4, "HSE06": 18.8}, "PET-MAD": {"deepest_well_on_the_way_under_both_polar_states_meV_per_formula_unit": 5}, "r²SCAN+rVV10": {"barrier_eV_per_cell": 0.86, "barrier_over_the_lowest_uniform_one": 0.75, "rows_of_oxygen_at_the_top": {"under a fifth of the way": 0, "on their way": 9, "over four fifths of the way": 7}}, "top": {"r²SCAN+rVV10": {"a_b_c_A": [5.253, 5.07, 5.105], "angles_deg": [87.5, 87.8, 87.9], "volume_per_cation_site_A3": 33.91, "by_element": {"Ce": {"coordination": 7.2, "bond_A": 2.286, "bader_charge_e": 2.42}, "Hf": {"coordination": 6.4, "bond_A": 2.116, "bader_charge_e": 2.73}, "Zr": {"coordination": 6.4, "bond_A": 2.131, "bader_charge_e": 2.69}, "O": {"coordination": 3.2, "bond_A": 2.131, "bader_charge_e": -1.34}}, "mean_anion_shifts_from_fluorite_A": {"tetragonal_along_a": 0.32, "polar_along_c": -0.153, "antipolar_along_c": 0.147}, "mean_stress_in_the_plane_GPa": -4.2}, "gap_eV": {"r²SCAN+rVV10": 2.47, "HSE06": 4.02}}}, "changes": {"from": "Hf0.5Zr0.5O2 with Ce on 6.25% of the cation sites, as a (111) film at 0% biaxial strain", "the barrier to uniform reversal by the tetragonal structure, in meV per formula unit": {"r²SCAN+rVV10": -1.0, "r²SCAN": -3.6, "PBEsol": -1.9, "LDA": 0.3, "HSE06": -6.7, "methods_agree_on_the_sign": "too close to tell"}, "the barrier to uniform reversal with the layers changing roles, in meV per formula unit": {"r²SCAN+rVV10": -14.7, "r²SCAN": -18.0, "PBEsol": -14.5, "LDA": -12.3, "HSE06": -20.2, "methods_agree_on_the_sign": "yes"}, "the barrier to uniform reversal across the cation planes, in meV per formula unit": {"r²SCAN+rVV10": -19.7, "r²SCAN": -17.2, "PBEsol": -21.1, "LDA": -24.5, "HSE06": -19.5, "methods_agree_on_the_sign": "yes"}, "the barrier on the lowest free path found, in meV per formula unit": {"r²SCAN+rVV10": -21.2, "r²SCAN": -26.1, "PBEsol": -20.9, "HSE06": -28.3, "methods_agree_on_the_sign": "yes among these, but there is no value in LDA"}, "the polarisation that reverses by the tetragonal structure, in μC/cm²": {"r²SCAN+rVV10": 4.1, "r²SCAN": 4.0, "PBEsol": 3.6, "LDA": 3.8, "methods_agree_on_the_sign": "yes"}, "the polarisation that reverses across the cation planes, in μC/cm²": {"r²SCAN+rVV10": -2.1, "r²SCAN": -2.0, "PBEsol": -1.7, "LDA": -1.7, "methods_agree_on_the_sign": "yes"}}, "r²SCAN+rVV10_structure_at_the_top_with_the_layers_changing_roles": {"cell_A": [[10.478, 0.204, 0.202], [0.148, 10.135, 0.202], [0.148, 0.204, 10.18]], "fractional_positions": {"Ce": "0.0057 0.9993 0.0150; 0.2475 0.5021 0.2665", "Hf": "0.0020 0.9992 0.5085; 0.9876 0.2459 0.7544; 0.0015 0.5003 0.5106; 0.9894 0.7406 0.2579; 0.2630 0.2494 0.5157; 0.2653 0.7534 0.5174; 0.4908 0.2438 0.2536; 0.4900 0.2431 0.7556; 0.5039 0.4959 0.0065; 0.5091 0.5050 0.5071; 0.4936 0.7471 0.2542; 0.7443 0.0088 0.7627; 0.7605 0.2556 0.0162; 0.7549 0.2511 0.5149; 0.7604 0.7501 0.0129", "Zr": "0.9909 0.2478 0.2640; 0.0051 0.5008 0.0080; 0.9908 0.7454 0.7532; 0.2468 0.0045 0.2668; 0.2410 0.0115 0.7579; 0.2586 0.2462 0.0091; 0.2415 0.5095 0.7616; 0.2621 0.7498 0.0156; 0.5067 0.9996 0.0078; 0.5081 0.0016 0.5086; 0.4920 0.7436 0.7589; 0.7434 0.0113 0.2613; 0.7429 0.5099 0.2616; 0.7435 0.5076 0.7632; 0.7580 0.7522 0.5139", "O": "0.1468 0.1326 0.1399; 0.0992 0.1275 0.3858; 0.1408 0.1413 0.6341; 0.1097 0.1441 0.8816; 0.0892 0.3841 0.1560; 0.1493 0.3791 0.4175; 0.0809 0.4001 0.6681; 0.1673 0.3963 0.9139; 0.1369 0.6363 0.1313; 0.1002 0.6329 0.3901; 0.1455 0.6406 0.6346; 0.0995 0.6333 0.8828; 0.0998 0.8830 0.1711; 0.1662 0.8924 0.4189; 0.0862 0.8979 0.6635; 0.1682 0.8877 0.9043; 0.3968 0.1139 0.1398; 0.3528 0.1241 0.3871; 0.3937 0.1175 0.6371; 0.3540 0.1138 0.8870; 0.3485 0.3576 0.1469; 0.4102 0.3679 0.4048; 0.3331 0.3589 0.6599; 0.4170 0.3581 0.9042; 0.4009 0.6207 0.1346; 0.3616 0.6276 0.3930; 0.3963 0.6155 0.6405; 0.3512 0.6152 0.8901; 0.3430 0.8613 0.1582; 0.4163 0.8685 0.4037; 0.3400 0.8635 0.6582; 0.4185 0.8569 0.9109; 0.6421 0.1394 0.1371; 0.6021 0.1397 0.3885; 0.6427 0.1324 0.6377; 0.6017 0.1330 0.8853; 0.5902 0.3924 0.1595; 0.6608 0.3945 0.4099; 0.5859 0.3865 0.6556; 0.6622 0.3904 0.9091; 0.6444 0.6393 0.1386; 0.6051 0.6399 0.3880; 0.6433 0.6309 0.6359; 0.6018 0.6317 0.8884; 0.5939 0.8928 0.1602; 0.6655 0.8956 0.4092; 0.5911 0.8868 0.6569; 0.6640 0.8899 0.9075; 0.8881 0.1278 0.1454; 0.8489 0.1179 0.3930; 0.8936 0.1185 0.6379; 0.8481 0.1239 0.8851; 0.8394 0.3699 0.1545; 0.9075 0.3632 0.4100; 0.8349 0.3619 0.6575; 0.9156 0.3591 0.9084; 0.8933 0.6209 0.1369; 0.8529 0.6190 0.3874; 0.8934 0.6190 0.6369; 0.8496 0.6153 0.8889; 0.8433 0.8665 0.1545; 0.9167 0.8601 0.4064; 0.8382 0.8666 0.6534; 0.9080 0.8561 0.9018"}}, "notes_on_the_results": {"doubts": ["In LDA no saddle was found near the free path's top, so it has no value there.", "On the free path HSE06 has only a point at the r²SCAN+rVV10 top, and is much lower there. Its own top may lie elsewhere on that path and be higher."]}, "run_times": ["tighter r²SCAN+rVV10 relaxations of the phases in our DFT code, 5 runs (96 atoms): 65 to 96 s each on 8 vCPUs (AMD EPYC, Intel Xeon).", "one route's r²SCAN+rVV10 relaxations and elastic bands in our DFT code, with starts and steps from PET-MAD, 4 runs (96 atoms): 627 to 1,377 s each on 8 vCPUs (AMD EPYC, Intel Xeon).", "a search for paths with PET-MAD, and its r²SCAN+rVV10 saddles in our DFT code, 2 runs (96 atoms): 930 to 1,594 s each on 16 vCPUs (AMD EPYC, Intel Xeon).", "r²SCAN+rVV10 single points in our DFT code, with a search for lower electronic states and Bader charges (96 atoms): 1,458 s on 8 vCPUs (AMD EPYC).", "the phases, bands and saddle relaxed again in r²SCAN, in our DFT code, with steps from PET-MAD (96 atoms): 1,791 s on 8 vCPUs (AMD EPYC).", "tighter r²SCAN relaxations of the phases in our DFT code (96 atoms): 373 s on 8 vCPUs (Intel Xeon).", "r²SCAN single points in our DFT code, with a search for lower electronic states (96 atoms): 1,454 s on 8 vCPUs (Intel Xeon).", "the phases, bands and saddle relaxed again in PBEsol, in our DFT code, with steps from PET-MAD (96 atoms): 3,623 s on 8 vCPUs (Intel Xeon).", "tighter PBEsol relaxations of the phases in our DFT code (96 atoms): 188 s on 8 vCPUs (AMD EPYC).", "PBEsol single points in our DFT code, with a search for lower electronic states (96 atoms): 658 s on 8 vCPUs (Intel Xeon).", "the phases, bands and saddle relaxed again in LDA, in our DFT code, with steps from PET-MAD (96 atoms): 2,559 s on 8 vCPUs (Intel Xeon).", "tighter LDA relaxations of the phases in our DFT code (96 atoms): 167 s on 8 vCPUs (AMD EPYC).", "LDA single points in our DFT code, with a search for lower electronic states (96 atoms): 1,064 s on 8 vCPUs (Intel Xeon).", "HSE06 single points in our DFT code, with a search for lower electronic states (96 atoms): 3,997 s on 16 vCPUs (AMD EPYC).", "r²SCAN+rVV10 single points in our DFT code, with a search for lower electronic states and Berry phases (96 atoms): 2,379 s on 8 vCPUs (AMD EPYC).", "r²SCAN single points in our DFT code, with a search for lower electronic states and Berry phases (96 atoms): 2,526 s on 8 vCPUs (Intel Xeon).", "PBEsol single points in our DFT code, with a search for lower electronic states and Berry phases (96 atoms): 2,054 s on 8 vCPUs (Intel Xeon).", "LDA single points in our DFT code, with a search for lower electronic states and Berry phases (96 atoms): 1,024 s on 8 vCPUs (AMD EPYC)."]}